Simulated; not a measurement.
{"formula": "InGaP2", "space_group": "P-4m2", "property": "self-trapping of a carrier as a small polaron", "of": {"carrier": "electron"}, "method": {"name": "r²SCAN supercell at one k-point, searched from several distortions in PBEsol, with the carrier's self-interaction avoided by taking its energy from an orbital of the distorted, neutral cell and its forces from a run with a twentieth of it", "program": "VASP 6.6.1, with our DFT code for the permittivities", "known_error": "In 34 cases in oxides and halides, of which only three were free holes, it agreed with measurement on whether a carrier traps itself."}, "notes": ["A starting distortion around a single atom was calculated for Ga and In, and for no other element.", "The remaining notes are on the crystal's structure and ground state.", "The gap in r²SCAN is typically 20 to 30% too narrow, by our tests."], "caution": "The crystal's structure or ground state is in some doubt; see the notes after the results.", "values": {"trapping_energy_eV": 0.0}, "structure": {"cell": {"a": 4.002, "c": 5.718}, "sites": [["In", "1a", 0, 0, 0], ["Ga", "1c", 0.5, 0.5, 0.5], ["P", "2g", 0, 0.5, 0.2714]], "relaxed_in": "r²SCAN", "starting_structure": "an ordered model of a disordered alloy, made by putting other elements into a structure from the Materials Project or the Crystallography Open Database and relaxing it with the learned potential PET-OMat"}, "ground_state": {"method": "r²SCAN", "program": "our DFT code", "energy_above_hull_meV_per_atom": 29, "magnetic_order": "none"}, "notes_on_the_results": {"notes": ["The supercell has 48 atoms, and its images lie 10.6 Å apart. In that cell, at one mean-value k-point, away from Γ, VASP relaxed three starting distortions with PBEsol, in which none bound the electron, and then the likeliest of them with r²SCAN. In r²SCAN, at that k-point, the undistorted cell's lowest empty orbital is 51% on Ga, 36% on P and 13% on In, counting only what lies within spheres about the atoms, which would miss much of it if it is s-like.", "No self-trapped electron was found. From the likeliest starting structure it spread too far to count as localised in both functionals, even when the forces that it exerts on the atoms were artificially increased. So the trapping energy is given as 0. A large polaron, wider than the cell, isn't ruled out.", "The remaining notes are on the crystal's structure and ground state.", "Another structure of this formula, one from Alexandria in space group I-42d, lies 17 meV per atom below the crystal."]}, "run_times": {"this_property": ["Our DFT code, r²SCAN single point (4 atoms, 96 k-points): 8 s on 4 vCPUs (Intel Xeon Platinum 8488C).", "Our DFT code, r²SCAN DFPT Γ-point phonons, permittivity and Born charges with their ground state (4 atoms, 256 k-points, 864-point k-mesh for the density and further k-points of its own for the field's response): 58 s on 4 vCPUs (Intel Xeon 6975P-C)."]}}